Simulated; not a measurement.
{"formula": "Ba2Pt3CuSb4", "space_group": "P-4m2", "property": "Mössbauer parameters", "of": {"nucleus": "121Sb"}, "method": {"name": "r²SCAN", "program": "dft", "known_error": "In our tests its isomer shifts missed 16 measured ones by 0.5 mm/s on average, and its quadrupole couplings missed 83 measured ones of various elements, three of them Sb's, by 10% in the median."}, "notes": ["The parameters are for atoms at rest. Velocities are for the γ ray of 37.13 keV. The coupling is eQVzz, for the ground level's tabulated quadrupole moment Q of −543 mb (Stone, IAEA, INDC(NDS)-0833, 2021). A site's number counts its element's sites in the structure's order.", "The isomer shift is against InSb, from the density at the nucleus by a straight line that is fitted to the measured shifts of 16 sites. In our tests that line put InSb itself at +0.47 mm/s, and not at zero. How well it ranks similar crystals hasn't been tested.", "Spin–orbit coupling is left out, which can move the gradients at and beside Pt and Sb. In our tests it moved some heavy elements' by next to nothing, and Bi's in Bi₂Se₃ by over half."], "structure": {"cell": {"a": 4.764, "c": 10.669}, "sites": [["Ba", "2g", 0, 0.5, 0.2425], ["Pt", "1a", 0, 0, 0], ["Pt", "2g", 0, 0.5, 0.6197], ["Cu", "1b", 0.5, 0.5, 0], ["Sb", "1c", 0.5, 0.5, 0.5], ["Sb", "1d", 0, 0, 0.5], ["Sb", "2g", 0, 0.5, 0.8757]], "relaxed_in": "r²SCAN", "starting_structure": "a calculated one from the Alexandria database"}, "values": {"sites": {"Sb1": {"isomer_shift_mm_per_s": -0.41, "quadrupole_coupling_mm_per_s": 8.02, "Vzz_1e21_V_per_m2": -18.3, "asymmetry": 0, "Vzz_axis": "along c"}, "Sb2": {"isomer_shift_mm_per_s": -0.42, "quadrupole_coupling_mm_per_s": 7.6, "Vzz_1e21_V_per_m2": -17.3, "asymmetry": 0, "Vzz_axis": "along c"}, "Sb3": {"isomer_shift_mm_per_s": 1.05, "quadrupole_coupling_mm_per_s": 2.89, "Vzz_1e21_V_per_m2": -6.59, "asymmetry": 0.36, "Vzz_axis": "at right angles to c"}}, "mean_isomer_shift_mm_per_s": 0.32}, "ground_state": {"method": "r²SCAN", "program": "dft", "energy_above_hull_meV_per_atom": 8, "magnetic_order": "none"}, "notes_on_the_results": {"notes": ["By Löwdin's projections, Sb1's valence shell holds 1.63 s and 3.29 p electrons, of which the p orbital along the axis of Vzz holds 1.23 electrons, and the two across it 1.03 each on average; Sb2's valence shell holds 1.64 s and 3.30 p electrons, of which the p orbital along the axis of Vzz holds 1.23 electrons, and the two across it 1.04 each on average; Sb3's valence shell holds 1.58 s and 3.63 p electrons, of which the p orbital along the axis of Vzz holds 1.28 electrons, and the two across it 1.18 each on average. These counts move charge from anions to cations, so they compare only between sites with like neighbours, and to about 0.03 electron. In our tests an imbalance of under 0.2 electron followed the gradient poorly. In a few test crystals an s electron was worth about −19 mm/s of shift, and a p electron +1."]}, "run_times": {"this_property": ["r²SCAN single point with electric field gradients, 2 runs (10 atoms): 26 s (768 k-points) and 34 s (1,620 k-points) on 16 vCPUs (AMD EPYC).", "r²SCAN single point (10 atoms, 384 k-points): 63 s on 4 vCPUs (AMD EPYC).", "Together these used 20 vCPU-minutes."]}}